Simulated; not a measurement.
{"material": "amorphous Al₀.₉Hf₀.₁O₁.₅₅ on monolayer MoS₂", "family": "amorphous insulators on monolayer channels", "design": {"channel": "MoS2", "host": "Al", "guest": "Hf", "share": 0.1, "nitrogen": 0}, "what": "one periodic stack of amorphous Al₀.₉Hf₀.₁O₁.₅₅ and monolayer MoS₂, with two interfaces", "formula": "Al46Hf5Mo12H8O83S24", "method": "A stack is periodic, with one perfect trigonal prismatic sheet of 12 formula units between the two faces of a film of the insulator. The film was melted and quenched alone by the learned potential PET-MAD, with every mass set to 25 u, and four hydrogens on each face, which extra anions balance (two H₂O in an oxide). Restraints kept it within 21 Å, the anions apart, and each hydrogen on an anion near its face. That potential, with D3's dispersion, laid the sheet on the film and set the stack's height. Then r²SCAN+rVV10 relaxed its atoms for up to about eight steps at Γ, and r²SCAN at one other k-point lined up the sheet and the film's middle by the potentials at their atoms. The insulator's edges are medians over 6 cells of the glass alone, which PET-MAD quenched and r²SCAN relaxed. They are from PBE0 with 1/ε∞ of exact exchange, in one snapshot of PET-MAD's zero-point and 300 K vibrations. The sheet is cut from the 2H crystal, as r²SCAN+rVV10 relaxes that. Its edges are the free sheet's in HSE06, each moved as spin–orbit coupling moves r²SCAN's. The code is our DFT code, but for the crystal, the spin–orbit shifts and the glass's ε∞, which are VASP's.", "check_against_measurements": {"summary": "This method failed its check, against 20 barriers for holes by photoemission on MoS₂ and WS₂ of one or more layers. A change of insulator was 1.31 eV off (root mean square), where 0.5 was allowed and predicting no change gives 1.28. The values were 1.0 eV off, and the worst, one each of TiO₂ and ZnO, 2.5 eV. Three changes of channel on silica were 0.95 eV off, against 0.57. Six conduction edges by internal photoemission were from 0.4 eV too low to 1.4 eV too high. These figures are from before hydrogen was tethered to the anions in the melt. The channel's gap, which the barrier for electrons subtracts, is unchecked, as are the density, the permittivity and the bonds.", "properties": {}}, "caveats": ["The barriers rest on the dipoles of the film's faces, which the potential and the assumed amount of hydrogen set, and the standard errors leave that out. The potential feels no long-range field, and nothing keeps a film unpolarised. So a stack's barriers are for the film's middle, between faces whose own can differ by 2 eV. An insulator that is grown on a sheet may meet it quite differently, and its screening of the sheet's gap isn't included.", "A stack has a gap if r²SCAN gives it over 0.3 eV at its one k-point. The others are averaged in, and the mean is unsound if they are the majority.", "By our own rule, a cell is partly crystallised if its cations' strongest Bragg peak is over half a perfect crystal's. Glassy ones have 0.15 to 0.4 of it, and some lie between.", "The hybrid's gaps of these glasses can miss those of real films by about 2 eV either way. Silica's is 9.9 eV against a measured 8.9 (Afanas'ev and Stesmans, 2000).", "The quick quench leaves defects in some films, such as molecules of water, or silicon with under four anions."], "against_photoemission": "This very pair wasn't compared. In the check's Al₂O₃ on monolayer MoS₂, the insulator's conduction edge over the channel's valence edge is 0.31 eV above one group's measured value, and the barrier for holes is 0.61 eV below one group's measured value. In the check's Al₂O₃ on multilayer MoS₂, the barrier for holes is within 0.1 eV of the median of 2 series of measurements (whose values span 0.0 eV). This design may miss by another amount.", "this_stack": {"electron_barrier_ev": 2.274, "hole_barrier_ev": 2.744, "r2scan_gap_at_one_k_point_ev": 2.124}, "mean_of_all_stacks": {"electron_barrier_ev": 2.239, "hole_barrier_ev": 2.779, "percent_with_a_gap": 100.0}, "partly_crystallised": false, "strongest_bragg_peak_of_the_cations": 0.275, "closest_pair_across_without_hydrogen": {"atoms": "S–O", "angstrom": 2.87}, "hydrogens_on_no_anion": 0, "oxygens_with_two_or_more_hydrogens": 0, "quench_ps": 13.8, "structure_from_learned_potential": {"lattice_angstrom": [[11.0, 0.0, 0.0], [-5.5, 9.526, 0.0], [0.0, 0.0, 25.105]], "sites_fractional": [["Mo", 0.166, 0.6529, 0.0621], ["S", 0.8345, 0.3219, 0.0007], ["S", 0.8342, 0.3217, 0.1244], ["Mo", 0.3337, 0.9877, 0.0632], ["S", 0.9999, 0.6546, 0.0004], ["S", 0.0006, 0.6541, 0.1247], ["Mo", 0.1681, 0.1558, 0.0636], ["S", 0.8344, 0.8204, 0.0005], ["S", 0.8332, 0.8199, 0.1242], ["Mo", 0.3343, 0.4877, 0.0627], ["S", 0.0026, 0.1556, 0.001], ["S", 0.0005, 0.1556, 0.1245], ["Mo", 0.5006, 0.8199, 0.0625], ["S", 0.1675, 0.4869, 0.0005], ["S", 0.1674, 0.4881, 0.1244], ["Mo", 0.5012, 0.322, 0.0628], ["S", 0.1673, 0.9899, 0.0023], ["S", 0.167, 0.9875, 0.1253], ["Mo", 0.6669, 0.6533, 0.0623], ["S", 0.3342, 0.3209, 0.0013], ["S", 0.3355, 0.3229, 0.125], ["Mo", 0.8356, 0.9877, 0.0621], ["S", 0.5004, 0.654, 0.0005], ["S", 0.5013, 0.6546, 0.1245], ["Mo", 0.6678, 0.1552, 0.0624], ["S", 0.3344, 0.8213, 0.0009], ["S", 0.3319, 0.8182, 0.1237], ["Mo", 0.8339, 0.4881, 0.0627], ["S", 0.5001, 0.1544, 0.0009], ["S", 0.5017, 0.1556, 0.1245], ["Mo", 0.0003, 0.8206, 0.0629], ["S", 0.6674, 0.4873, 0.0006], ["S", 0.668, 0.4887, 0.1247], ["Mo", 0.001, 0.3215, 0.0626], ["S", 0.6676, 0.9878, 0.0005], ["S", 0.6695, 0.9882, 0.1234], ["O", 0.4088, 0.8964, 0.4301], ["Al", 0.6195, 0.7666, 0.504], ["O", 0.4482, 0.6304, 0.475], ["O", 0.0018, 0.1016, 0.6365], ["Al", 0.0197, 0.7165, 0.6506], ["Al", 0.811, 0.2128, 0.7602], ["Al", 0.7779, 0.6001, 0.3303], ["O", 0.9548, 0.4254, 0.5323], ["O", 0.1269, 0.0119, 0.2957], ["Al", 0.2229, 0.0753, 0.423], ["O", 0.3574, 0.4858, 0.373], ["Al", 0.3726, 0.3712, 0.7088], ["Al", 0.5781, 0.8484, 0.6162], ["O", 0.211, 0.5686, 0.7217], ["O", 0.4936, 0.6957, 0.6598], ["O", 0.8487, 0.4916, 0.3599], ["O", 0.6484, 0.5456, 0.58], ["Al", 0.0104, 0.539, 0.3881], ["O", 0.5536, 0.7246, 0.5684], ["Al", 0.8905, 0.1639, 0.6109], ["Al", 0.5002, 0.1628, 0.7562], ["O", 0.3238, 0.0287, 0.5548], ["O", 0.2108, 0.8763, 0.8978], ["O", 0.9424, 0.1949, 0.7272], ["O", 0.4813, 0.4221, 0.452], ["O", 0.3827, 0.2516, 0.3371], ["Al", 0.8228, 0.8494, 0.4072], ["O", 0.5721, 0.1354, 0.4994], ["O", 0.8114, 0.8242, 0.5451], ["O", 0.4543, 0.8399, 0.7303], ["O", 0.5004, 0.4475, 0.6585], ["O", 0.6127, 0.253, 0.3889], ["Hf", 0.3411, 0.4335, 0.506], ["O", 0.0642, 0.4178, 0.3754], ["O", 0.6989, 0.6936, 0.2897], ["O", 0.8834, 0.7633, 0.3681], ["Al", 0.5409, 0.0939, 0.4313], ["O", 0.4057, 0.0448, 0.7003], ["Al", 0.8028, 0.4509, 0.721], ["O", 0.4051, 0.6736, 0.2618], ["O", 0.2174, 0.8128, 0.2582], ["Al", 0.5998, 0.3948, 0.6203], ["O", 0.7128, 0.5264, 0.7619], ["O", 0.2027, 0.8027, 0.7562], ["O", 0.128, 0.6979, 0.3571], ["O", 0.2399, 0.9679, 0.3744], ["Al", 0.9813, 0.8793, 0.5054], ["Al", 0.5929, 0.1196, 0.5688], ["O", 0.431, 0.5152, 0.7516], ["O", 0.4152, 0.9033, 0.3217], ["Hf", 0.2027, 0.8069, 0.4297], ["Al", 0.4364, 0.1842, 0.5149], ["O", 0.4013, 0.2467, 0.7404], ["O", 0.4023, 0.1596, 0.4425], ["Al", 0.0547, 0.1348, 0.703], ["Al", 0.5756, 0.8904, 0.7901], ["Hf", 0.9053, 0.8736, 0.2928], ["O", 0.9039, 0.7784, 0.632], ["Al", 0.0916, 0.6131, 0.7566], ["Al", 0.273, 0.9615, 0.3049], ["O", 0.661, 0.3628, 0.2847], ["O", 0.136, 0.9281, 0.465], ["Al", 0.4256, 0.6649, 0.7255], ["Al", 0.5972, 0.5995, 0.7847], ["O", 0.4948, 0.9598, 0.2176], ["O", 0.8756, 0.9751, 0.2366], ["Al", 0.2781, 0.0978, 0.7001], ["O", 0.7514, 0.413, 0.652], ["Al", 0.8227, 0.6738, 0.5711], ["O", 0.5458, 0.2563, 0.5759], ["O", 0.9881, 0.351, 0.6406], ["O", 0.6103, 0.7586, 0.7681], ["Al", 0.9036, 0.9318, 0.6055], ["O", 0.9676, 0.619, 0.7092], ["Al", 0.9916, 0.3141, 0.4943], ["Al", 0.8407, 0.0483, 0.4894], ["Hf", 0.2986, 0.8626, 0.8318], ["O", 0.1134, 0.634, 0.8271], ["Al", 0.3847, 0.8186, 0.2588], ["O", 0.8499, 0.9783, 0.3565], ["Al", 0.4986, 0.8713, 0.3745], ["O", 0.2115, 0.8147, 0.6427], ["O", 0.4246, 0.056, 0.8101], ["O", 0.4407, 0.4133, 0.2524], ["O", 0.0593, 0.9819, 0.5629], ["Al", 0.8812, 0.4019, 0.6043], ["Al", 0.0683, 0.6652, 0.2855], ["O", 0.2097, 0.7495, 0.5281], ["Al", 0.3025, 0.8704, 0.5779], ["O", 0.9269, 0.6957, 0.2791], ["Al", 0.1956, 0.1791, 0.3254], ["O", 0.0382, 0.4992, 0.2714], ["O", 0.9279, 0.6968, 0.5135], ["O", 0.3043, 0.2339, 0.5245], ["O", 0.6031, 0.5109, 0.3638], ["O", 0.7601, 0.2114, 0.5949], ["O", 0.0578, 0.6032, 0.4517], ["Al", 0.8191, 0.1151, 0.3765], ["Al", 0.1867, 0.3654, 0.3938], ["O", 0.8863, 0.1912, 0.4417], ["O", 0.6182, 0.5608, 0.849], ["O", 0.8403, 0.2378, 0.3254], ["O", 0.5392, 0.7384, 0.3677], ["Hf", 0.492, 0.5948, 0.3056], ["O", 0.9425, 0.4119, 0.7524], ["O", 0.6661, 0.9412, 0.496], ["O", 0.1089, 0.0207, 0.7234], ["Al", 0.4836, 0.2861, 0.2775], ["Al", 0.5235, 0.5918, 0.4169], ["Al", 0.2275, 0.1139, 0.5785], ["O", 0.6835, 0.2677, 0.7447], ["Al", 0.3215, 0.8637, 0.7037], ["O", 0.4882, 0.941, 0.5963], ["Al", 0.0229, 0.3609, 0.3067], ["Al", 0.0317, 0.6135, 0.5235], ["O", 0.1296, 0.2867, 0.3089], ["O", 0.642, 0.0356, 0.3914], ["O", 0.7575, 0.9706, 0.6201], ["O", 0.1932, 0.3161, 0.7036], ["Al", 0.7359, 0.3196, 0.336], ["O", 0.3978, 0.1059, 0.2595], ["O", 0.9265, 0.966, 0.4586], ["O", 0.6905, 0.7216, 0.4465], ["O", 0.9593, 0.5933, 0.596], ["Al", 0.499, 0.5747, 0.6111], ["O", 0.7077, 0.0605, 0.7928], ["O", 0.1617, 0.3796, 0.4667], ["O", 0.4469, 0.8183, 0.8396], ["O", 0.287, 0.1762, 0.6404], ["Al", 0.0749, 0.385, 0.7049], ["O", 0.9429, 0.1705, 0.5396], ["O", 0.1678, 0.1877, 0.3967], ["O", 0.3387, 0.4666, 0.5798], ["Al", 0.5016, 0.3323, 0.3959], ["H", 0.9047, 0.038, 0.2067], ["H", 0.5936, 0.9916, 0.2173], ["H", 0.4485, 0.0671, 0.2378], ["H", 0.425, 0.4223, 0.2151], ["H", 0.7236, 0.5047, 0.7987], ["H", 0.0756, 0.5643, 0.8545], ["H", 0.2308, 0.9626, 0.9146], ["H", 0.5863, 0.5881, 0.8797]]}, "structure_after_r2scan": {"lattice_angstrom": [[11.0, 0.0, 0.0], [-5.5, 9.526, 0.0], [0.0, 0.0, 25.105]], "sites_fractional": [["Mo", 0.1762, 0.6487, 0.0623], ["S", 0.8437, 0.3163, 0.0006], ["S", 0.8433, 0.3159, 0.1252], ["Mo", 0.3435, 0.9823, 0.0634], ["S", 0.0097, 0.6495, 0.0004], ["S", 0.0104, 0.6489, 0.1252], ["Mo", 0.1771, 0.1499, 0.0641], ["S", 0.844, 0.8155, 0.0005], ["S", 0.843, 0.8148, 0.125], ["Mo", 0.3435, 0.4831, 0.0628], ["S", 0.0114, 0.1495, 0.001], ["S", 0.0094, 0.1497, 0.1253], ["Mo", 0.5098, 0.8155, 0.0628], ["S", 0.1767, 0.4821, 0.0004], ["S", 0.1767, 0.483, 0.1251], ["Mo", 0.5107, 0.3162, 0.0628], ["S", 0.1769, 0.9846, 0.0024], ["S", 0.1766, 0.9819, 0.126], ["Mo", 0.6769, 0.649, 0.0627], ["S", 0.343, 0.3154, 0.0011], ["S", 0.345, 0.3176, 0.1254], ["Mo", 0.844, 0.9821, 0.0626], ["S", 0.51, 0.6492, 0.0005], ["S", 0.5106, 0.6493, 0.1251], ["Mo", 0.677, 0.1493, 0.0626], ["S", 0.3438, 0.8164, 0.0006], ["S", 0.3413, 0.813, 0.1245], ["Mo", 0.8436, 0.4828, 0.063], ["S", 0.5094, 0.1486, 0.0006], ["S", 0.5111, 0.1502, 0.1249], ["Mo", 0.0101, 0.8155, 0.0632], ["S", 0.6769, 0.4823, 0.0005], ["S", 0.6771, 0.4829, 0.1252], ["Mo", 0.0101, 0.3162, 0.0629], ["S", 0.677, 0.9822, 0.0004], ["S", 0.6781, 0.9825, 0.1241], ["O", 0.4063, 0.8983, 0.4295], ["Al", 0.6181, 0.7686, 0.5042], ["O", 0.4466, 0.6317, 0.4754], ["O", 0.9986, 0.103, 0.637], ["Al", 0.017, 0.7182, 0.6508], ["Al", 0.8087, 0.2156, 0.7603], ["Al", 0.7768, 0.6021, 0.3306], ["O", 0.9513, 0.4269, 0.5325], ["O", 0.1252, 0.0135, 0.2949], ["Al", 0.2196, 0.0767, 0.4221], ["O", 0.3549, 0.4869, 0.3732], ["Al", 0.3701, 0.3731, 0.7092], ["Al", 0.575, 0.8494, 0.6162], ["O", 0.2087, 0.5699, 0.7215], ["O", 0.4904, 0.6968, 0.66], ["O", 0.8474, 0.4929, 0.3597], ["O", 0.6457, 0.5464, 0.5802], ["Al", 0.0094, 0.5389, 0.3875], ["O", 0.5524, 0.7261, 0.5687], ["Al", 0.8879, 0.1659, 0.6114], ["Al", 0.4971, 0.164, 0.7567], ["O", 0.3209, 0.0295, 0.5542], ["O", 0.2093, 0.8742, 0.8989], ["O", 0.9404, 0.1965, 0.7282], ["O", 0.4799, 0.4236, 0.4519], ["O", 0.3805, 0.2527, 0.3367], ["Al", 0.8207, 0.8512, 0.4071], ["O", 0.5695, 0.137, 0.4988], ["O", 0.8088, 0.8253, 0.545], ["O", 0.451, 0.8413, 0.7308], ["O", 0.4972, 0.4482, 0.6587], ["O", 0.6109, 0.2553, 0.3887], ["Hf", 0.3399, 0.4355, 0.5065], ["O", 0.0637, 0.4172, 0.3744], ["O", 0.6974, 0.6952, 0.2897], ["O", 0.8814, 0.7648, 0.3684], ["Al", 0.5385, 0.0957, 0.4307], ["O", 0.4037, 0.0465, 0.7007], ["Al", 0.7999, 0.4533, 0.7215], ["O", 0.4053, 0.6763, 0.2616], ["O", 0.2166, 0.8145, 0.258], ["Al", 0.5963, 0.3952, 0.6204], ["O", 0.7107, 0.5303, 0.7626], ["O", 0.1992, 0.8043, 0.7564], ["O", 0.1268, 0.698, 0.3567], ["O", 0.2364, 0.9681, 0.3739], ["Al", 0.9787, 0.881, 0.5052], ["Al", 0.5911, 0.1211, 0.5681], ["O", 0.428, 0.5169, 0.7519], ["O", 0.4149, 0.9067, 0.3213], ["Hf", 0.1999, 0.8081, 0.4297], ["Al", 0.4342, 0.1858, 0.5143], ["O", 0.3979, 0.248, 0.7409], ["O", 0.3987, 0.1607, 0.4419], ["Al", 0.0515, 0.1357, 0.7035], ["Al", 0.5738, 0.8923, 0.7902], ["Hf", 0.9037, 0.8744, 0.2929], ["O", 0.9023, 0.7806, 0.6318], ["Al", 0.0896, 0.6142, 0.7564], ["Al", 0.2717, 0.9635, 0.3044], ["O", 0.6591, 0.3637, 0.2843], ["O", 0.1322, 0.9293, 0.4641], ["Al", 0.4225, 0.6664, 0.7259], ["Al", 0.5938, 0.6013, 0.785], ["O", 0.4968, 0.9615, 0.2173], ["O", 0.8674, 0.9739, 0.2367], ["Al", 0.2758, 0.0991, 0.7003], ["O", 0.7484, 0.4145, 0.6524], ["Al", 0.8204, 0.6749, 0.5711], ["O", 0.5438, 0.2581, 0.5754], ["O", 0.9855, 0.3529, 0.641], ["O", 0.6078, 0.7604, 0.7682], ["Al", 0.901, 0.9337, 0.6054], ["O", 0.965, 0.6208, 0.7094], ["Al", 0.9884, 0.3157, 0.4946], ["Al", 0.838, 0.0503, 0.4895], ["Hf", 0.2964, 0.8617, 0.8322], ["O", 0.1156, 0.6315, 0.8267], ["Al", 0.3845, 0.8212, 0.2587], ["O", 0.8479, 0.9799, 0.3563], ["Al", 0.4971, 0.8733, 0.3742], ["O", 0.2093, 0.8162, 0.6429], ["O", 0.4192, 0.0548, 0.8099], ["O", 0.4388, 0.4146, 0.2527], ["O", 0.0565, 0.9851, 0.5624], ["Al", 0.8782, 0.4036, 0.6046], ["Al", 0.0675, 0.6668, 0.2853], ["O", 0.2069, 0.7508, 0.5277], ["Al", 0.3005, 0.8715, 0.5776], ["O", 0.9262, 0.6977, 0.2794], ["Al", 0.1936, 0.1824, 0.3238], ["O", 0.0367, 0.5009, 0.2712], ["O", 0.9261, 0.6986, 0.5136], ["O", 0.3022, 0.2355, 0.5244], ["O", 0.601, 0.5127, 0.3636], ["O", 0.7574, 0.2132, 0.5952], ["O", 0.0552, 0.603, 0.4513], ["Al", 0.8179, 0.1175, 0.3763], ["Al", 0.1859, 0.3682, 0.3957], ["O", 0.8842, 0.1936, 0.4418], ["O", 0.6077, 0.559, 0.8496], ["O", 0.8384, 0.2395, 0.3251], ["O", 0.5373, 0.74, 0.3678], ["Hf", 0.4908, 0.5969, 0.3057], ["O", 0.9395, 0.4132, 0.7522], ["O", 0.6636, 0.9432, 0.4964], ["O", 0.1073, 0.023, 0.7238], ["Al", 0.4818, 0.2876, 0.2772], ["Al", 0.5219, 0.5931, 0.417], ["Al", 0.2254, 0.1146, 0.5782], ["O", 0.6805, 0.2703, 0.7453], ["Al", 0.3185, 0.8655, 0.7042], ["O", 0.4856, 0.9422, 0.5958], ["Al", 0.0216, 0.3608, 0.3052], ["Al", 0.029, 0.6147, 0.5233], ["O", 0.1249, 0.2841, 0.3038], ["O", 0.6406, 0.0377, 0.3911], ["O", 0.7545, 0.9714, 0.62], ["O", 0.1907, 0.3171, 0.7038], ["Al", 0.7342, 0.3211, 0.3356], ["O", 0.3962, 0.1077, 0.2587], ["O", 0.9236, 0.9682, 0.4586], ["O", 0.6886, 0.7235, 0.4465], ["O", 0.9571, 0.5951, 0.5962], ["Al", 0.4973, 0.5766, 0.6115], ["O", 0.7045, 0.0631, 0.7928], ["O", 0.1592, 0.3814, 0.4676], ["O", 0.4456, 0.8196, 0.8401], ["O", 0.2847, 0.1759, 0.6403], ["Al", 0.0728, 0.3862, 0.7051], ["O", 0.9397, 0.1724, 0.5398], ["O", 0.165, 0.1904, 0.3954], ["O", 0.3367, 0.4691, 0.58], ["Al", 0.4995, 0.3337, 0.3958], ["H", 0.9146, 0.0453, 0.2101], ["H", 0.5945, 0.9882, 0.2155], ["H", 0.4487, 0.071, 0.2372], ["H", 0.4204, 0.4233, 0.2156], ["H", 0.7231, 0.5097, 0.7994], ["H", 0.0789, 0.5609, 0.8538], ["H", 0.2033, 0.9539, 0.9108], ["H", 0.5743, 0.5879, 0.8795]]}, "definitions": "The barrier for holes is the channel's valence edge less the insulator's, and that for electrons is the insulator's conduction edge less the channel's. By our own rule, the glass's valence edge passes over one filled level for every 20 anions, which in oxides usually puts it 0.2 to 0.7 eV under the highest, and with nitrogen can put it further. Its conduction edge passes over up to as many empty levels that are spread over fewer than ten atoms.", "run_times": ["r²SCAN and HSE06 on the channel in our DFT code, 2 runs (3 to 12 atoms): 8 to 30 s each on 16 vCPUs (AMD EPYC, Intel Xeon).", "melt, quench and vibrations of the glass with PET-MAD, 6 runs (120 atoms): 1,011 to 3,952 s each on 4 vCPUs (AMD EPYC, Intel Xeon).", "r²SCAN relaxation of the glass in our DFT code, 6 runs (120 atoms): 106 to 282 s each on 16 vCPUs (AMD EPYC, Intel Xeon).", "levels of the glass in our DFT code, once with HSE06 and twice with dielectric-dependent PBE0, 6 runs (120 atoms): 231 to 403 s each on 16 vCPUs (AMD EPYC, Intel Xeon).", "melt and quench of the film with PET-MAD, 16 runs (142 atoms): 1,057 to 2,315 s each on 4 vCPUs (AMD EPYC, Intel Xeon).", "relaxation of the sheet on the film with PET-MAD and D3, 16 runs (178 atoms): 327 to 498 s each on 4 vCPUs (Intel Xeon).", "r²SCAN+rVV10 relaxation of the stack in our DFT code, 16 runs (178 atoms): 44 to 148 s each on 16 vCPUs (AMD EPYC, Intel Xeon)."]}